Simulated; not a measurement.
{"formula": "C26H34Br4Ru2", "space_group": "P-1", "property": "refractive index and optical absorption", "method": {"name": "r²SCAN+rVV10 by independent particles, moved to HSE06's gap, without excitons, local fields, phonons or spin–orbit coupling", "program": "dft", "known_error": "In our tests on three crystals of molecules or rare-gas atoms the refractive index was 6 to 9% too high, partly because their relaxed cells are denser than the measured ones."}, "notes": ["If this gap lies between the filled and the empty d levels of Ru, excitations within that shell can absorb light far below it.", "The onsets rest on HSE06's gap, which is too narrow in such crystals, and leave out excitons, which lower a real edge and so take back much of that error, or reverse it. In our two tests, that gap lay 0.3 and 0.4 eV above the measured edge of absorption.", "Coordinates of k are in the reciprocal axes of the conventional cell.", "The remaining notes are on the crystal's structure and ground state.", "In a crystal of molecules, the gap in r²SCAN+rVV10 was typically 35 to 45% narrower than by G₀W₀ in our tests."], "structure": {"cell": {"a": 8.328, "b": 8.542, "c": 9.802, "alpha": 103.05, "beta": 97.34, "gamma": 99.91}, "sites": [["Ru", "2i", 0.2116, 0.0993, 0.119], ["C", "2i", 0.0123, 0.6003, 0.4059], ["C", "2i", 0.1065, 0.5453, 0.6306], ["C", "2i", 0.1184, 0.6453, 0.5365], ["C", "2i", 0.2184, 0.3625, 0.1709], ["C", "2i", 0.2435, 0.0802, 0.4984], ["C", "2i", 0.2444, 0.3082, 0.2974], ["C", "2i", 0.2836, 0.3779, 0.9299], ["C", "2i", 0.3167, 0.3278, 0.0653], ["C", "2i", 0.3705, 0.2215, 0.3239], ["C", "2i", 0.4001, 0.1686, 0.4598], ["C", "2i", 0.4424, 0.2366, 0.0887], ["C", "2i", 0.4684, 0.1857, 0.2157], ["C", "2i", 0.4863, 0.3195, 0.5802], ["H", "2i", 0.0241, 0.6782, 0.3327], ["H", "2i", 0.1144, 0.4195, 0.1502], ["H", "2i", 0.1877, 0.5829, 0.7333], ["H", "2i", 0.1535, 0.1589, 0.5139], ["H", "2i", 0.1508, 0.3652, 0.8966], ["H", "2i", 0.185, 0.9687, 0.4159], ["H", "2i", 0.1587, 0.325, 0.371], ["H", "2i", 0.2092, 0.7597, 0.5654], ["H", "2i", 0.2741, 0.0482, 0.5991], ["H", "2i", 0.3422, 0.5075, 0.948], ["H", "2i", 0.3327, 0.3051, 0.8449], ["H", "2i", 0.4015, 0.4025, 0.6045], ["H", "2i", 0.4053, 0.6123, 0.4482], ["H", "2i", 0.4848, 0.0839, 0.4436], ["H", "2i", 0.4434, 0.8926, 0.7737], ["H", "2i", 0.4723, 0.718, 0.3241], ["H", "2i", 0.5131, 0.1996, 0.0056], ["Br", "2i", 0.0947, 0.9739, 0.8525], ["Br", "2i", 0.2299, 0.8069, 0.1332]], "relaxed_in": "r²SCAN+rVV10", "starting_structure": "a measured one from the Crystallography Open Database"}, "values": {"refractive_index_at_long_wavelengths": 1.84, "electronic_permittivity": 3.39, "refractive_index_at_589_nm": 1.89, "refractive_index_at_589_nm_by_polarisation": {"at 35° from a": 1.81, "at 33° from c": 1.89, "at 48° from b": 1.97}, "birefringence_at_long_wavelengths": 0.137, "birefringence_at_589_nm": 0.159, "abbe_number": 22, "onset_of_direct_absorption_at_1_per_μm_eV": 3.48, "onset_above_band_gap_eV": 0.09, "onset_of_direct_absorption_at_10_per_μm_eV": 3.89, "direct_absorption_at_589_nm_per_μm": 0, "efficiency_of_an_ideal_solar_cell_0.5_μm_thick_by_direct_absorption_percent": 1.3}, "ground_state": {"method": "r²SCAN+rVV10", "program": "dft", "energy_above_hull_meV_per_atom": 81, "magnetic_order": "none"}, "notes_on_the_results": {"notes": ["Every transition is moved up by 1.09 eV, which makes the least direct gap 3.47 eV, as in HSE06. The band gap in HSE06 is 3.40 eV, and without phonons nothing is absorbed between the two.", "The transition across r²SCAN+rVV10's least direct gap, at the zone-boundary point k = (0, 0, 0.5), is forbidden or nearly so: its Kane energy 2|p|²/m is under 0.01 eV. The first transition at that point whose mean Kane energy is 1 eV or more lies 2.49 eV higher.", "Some polarisation reaches 1 per μm at 3.47 eV, and at 3.77 eV all of them do, a spread of 0.30 eV. The first polarisation lies at 43° from a and the last at 44° from a, 64° apart.", "Up to 10 eV, the mean ε₂, smoothed by 0.1 eV, has peaks of 1.1 at 4.0 eV, 2.3 at 5.4 eV, 4.7 at 6.5 eV and 2.4 at 8.8 eV.", "The remaining notes are on the crystal's structure and ground state.", "Its volume ends 6% smaller than in the measured structure from which it began. The calculation leaves out thermal and zero-point expansion."]}, "run_times": {"this_property": ["HSE06 single point with band energies (66 atoms, 18 k-points, bands at 6 k-points): 34 s on 32 vCPUs (Intel Xeon).", "r²SCAN+rVV10 single point with independent-particle optics (66 atoms, 30 k-points, 269 bands, k·p interpolation between the k-points): 1.9 min on 16 vCPUs (Intel Xeon).", "r²SCAN+rVV10 single point with independent-particle optics (66 atoms, 30 k-points, 1 k-point for the optics, 96 empty bands): 68 s on 16 vCPUs (Intel Xeon).", "Together these used 66 vCPU-minutes."]}}